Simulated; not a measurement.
{"series": "Exchange of X in GaX with H2O, in the gas", "what_changes": "the ligand X", "about": "These values are gathered from the members' own records, and the series may have further members that aren't given here. A pair of members is compared in the methods that have both. The methods disagree on it if two put it in opposite orders, each by more than any stated margin, and it's otherwise too close to tell if one is within that margin. Signs are counted likewise. A percentage is null where the mean size is within the margin. Agreement between methods doesn't show that they're right.", "quantities": [{"quantity": "the reaction's enthalpy at 298 K, in kJ/mol", "methods_and_checks": ["Single points, in Gaussian bases, on PBE0-D3(BJ) structures, with shared vibrational and spin–orbit terms. CCSD(T) is in a triple-zeta basis, with MP2's correction to quadruple zeta. A member may never have been made. The check that follows covers only the members that are marked as within it. On 30 measured exchange enthalpies (nearly all the mean, per ligand, of replacing all of a centre's halides, methyls or hydrides with HF or water), ωB97M-V is off by a mean of 5 kJ/mol (11%), and passes the marks that were set beforehand."], "members": [{"member": "GaCp (X = Cp)", "ωB97M-V": 46.2, "PBE0-D3(BJ)": 55.2, "r²SCAN-D4": 51.0, "ωB97M(2)": 51.4, "CCSD(T)": 49.2}, {"member": "Ga(acac) (X = acac, acetylacetonato)", "ωB97M-V": 52.7, "PBE0-D3(BJ)": 51.3, "r²SCAN-D4": 52.5, "ωB97M(2)": 52.9, "CCSD(T)": 53.5}, {"member": "Ga(hfac) (X = hfac, hexafluoroacetylacetonato)", "ωB97M-V": 65.5, "PBE0-D3(BJ)": 65.1, "r²SCAN-D4": 65.8, "ωB97M(2)": 64.6, "CCSD(T)": 65.3}, {"member": "Ga(Me-amd) (X = Me-amd, N,N'-dimethylacetamidinato)", "ωB97M-V": -11.7, "PBE0-D3(BJ)": -3.7, "r²SCAN-D4": -6.2, "ωB97M(2)": -9.3, "CCSD(T)": -4.5}, {"member": "Ga(iPr-amd) (X = iPr-amd, N,N'-diisopropylacetamidinato)", "ωB97M-V": -11.1, "PBE0-D3(BJ)": -4.0, "r²SCAN-D4": -6.7, "ωB97M(2)": -7.6, "CCSD(T)": -1.9}, {"member": "Ga(dmap) (X = dmap, 1-dimethylamino-2-propoxo)", "ωB97M-V": 28.3, "PBE0-D3(BJ)": 31.5, "r²SCAN-D4": 34.9, "ωB97M(2)": 32.0, "CCSD(T)": 34.8}], "agreement": {"margin": 4.0, "all methods": {"on_each_member's_sign": {"agree": 4, "disagree": 0, "too_close_to_tell": 2}, "on_each_pair's_order": {"agree": 13, "disagree": 0, "too_close_to_tell": 2}}, "PBE0-D3(BJ) against ωB97M-V": {"on_each_member's_sign": {"agree": 4, "disagree": 0, "too_close_to_tell": 2}, "on_each_pair's_order": {"agree": 13, "disagree": 0, "too_close_to_tell": 2}, "mean_difference": 4.25, "mean_absolute_difference_as_percent_of_the_mean_size": 13.5, "mean_absolute_difference_in_changes_between_members_as_percent_of_their_mean_size": 13.6}, "r²SCAN-D4 against ωB97M-V": {"on_each_member's_sign": {"agree": 6, "disagree": 0}, "on_each_pair's_order": {"agree": 13, "disagree": 0, "too_close_to_tell": 2}, "mean_difference": 3.57, "mean_absolute_difference_as_percent_of_the_mean_size": 10.1, "mean_absolute_difference_in_changes_between_members_as_percent_of_their_mean_size": 8.4}, "ωB97M(2) against ωB97M-V": {"on_each_member's_sign": {"agree": 6, "disagree": 0}, "on_each_pair's_order": {"agree": 13, "disagree": 0, "too_close_to_tell": 2}, "mean_difference": 2.35, "mean_absolute_difference_as_percent_of_the_mean_size": 7.4, "mean_absolute_difference_in_changes_between_members_as_percent_of_their_mean_size": 7.1}, "CCSD(T) against ωB97M-V": {"on_each_member's_sign": {"agree": 5, "disagree": 0, "too_close_to_tell": 1}, "on_each_pair's_order": {"agree": 14, "disagree": 0, "too_close_to_tell": 1}, "mean_difference": 4.42, "mean_absolute_difference_as_percent_of_the_mean_size": 12.5, "mean_absolute_difference_in_changes_between_members_as_percent_of_their_mean_size": 11.7}}}, {"quantity": "the saddle point's enthalpy over the separate reactants at 298 K, in kJ/mol", "methods_and_checks": ["Single points, in Gaussian bases, on PBE0-D3(BJ) structures, with shared vibrational and spin–orbit terms. CCSD(T) is in a triple-zeta basis, with MP2's correction to quadruple zeta. A member may never have been made. The check that follows covers only the members that are marked as within it. A check on 9 measured activation energies (of β-hydride elimination from alkyls of B, Al and Ga, and of the decay of SiH4, Si2H6 and GeH4) missed its marks, as only 5 gave a saddle in PBE0. With ωB97M-V added for such saddles, 9 of the same cases give one, and ωB97M-V is off by a mean of 10 kJ/mol (6.3%), and most on Si2H6, whose saddle lies under its products. Its changes between like molecules are 83% off, and too few are clear for a verdict. Any complex of the two reactants isn't calculated here. Where a Lewis acid meets a base such as NH3 or H2O, the barrier from their complex can be higher by 100 kJ/mol or more."], "members": [{"member": "GaCp (X = Cp)", "ωB97M-V": 75.3, "PBE0-D3(BJ)": 61.1, "r²SCAN-D4": 52.8, "ωB97M(2)": 79.7, "CCSD(T)": 80.1}, {"member": "Ga(acac) (X = acac, acetylacetonato)", "note": "PBE0-D3(BJ) gave no saddle here that could be followed down to both sides, so for this barrier the structures and vibrations of the saddle and the reactants are ωB97M-V's. In enthalpy the saddle lies below the separate products, so parting those takes more than this barrier.", "ωB97M-V": 15.4, "PBE0-D3(BJ)": 8.2, "r²SCAN-D4": 2.8, "ωB97M(2)": 19.3, "CCSD(T)": 20.9}, {"member": "Ga(Me-amd) (X = Me-amd, N,N'-dimethylacetamidinato)", "note": "The saddle lies below the separate reactants, which first bind to each other. In enthalpy the saddle lies below the separate products, so parting those takes more than this barrier.", "ωB97M-V": -21.5, "PBE0-D3(BJ)": -25.3, "r²SCAN-D4": -29.0, "ωB97M(2)": -19.7, "CCSD(T)": -18.1}, {"member": "Ga(iPr-amd) (X = iPr-amd, N,N'-diisopropylacetamidinato)", "note": "The saddle lies below the separate reactants, which first bind to each other. In enthalpy the saddle lies below the separate products, so parting those takes more than this barrier.", "ωB97M-V": -18.3, "PBE0-D3(BJ)": -23.1, "r²SCAN-D4": -28.2, "ωB97M(2)": -15.9, "CCSD(T)": -14.4}, {"member": "Ga(dmap) (X = dmap, 1-dimethylamino-2-propoxo)", "note": "The saddle lies below the separate reactants, which first bind to each other. In enthalpy the saddle lies below the separate products, so parting those takes more than this barrier.", "ωB97M-V": -15.1, "PBE0-D3(BJ)": -19.0, "r²SCAN-D4": -26.9, "ωB97M(2)": -11.9, "CCSD(T)": -10.4}], "agreement": {"margin": 4.0, "all methods": {"on_each_member's_sign": {"agree": 4, "disagree": 0, "too_close_to_tell": 1}, "on_each_pair's_order": {"agree": 7, "disagree": 0, "too_close_to_tell": 3}}, "PBE0-D3(BJ) against ωB97M-V": {"on_each_member's_sign": {"agree": 5, "disagree": 0}, "on_each_pair's_order": {"agree": 8, "disagree": 0, "too_close_to_tell": 2}, "mean_difference": -6.78, "mean_absolute_difference_as_percent_of_the_mean_size": 23.3, "mean_absolute_difference_in_changes_between_members_as_percent_of_their_mean_size": 10.6}, "r²SCAN-D4 against ωB97M-V": {"on_each_member's_sign": {"agree": 4, "disagree": 0, "too_close_to_tell": 1}, "on_each_pair's_order": {"agree": 7, "disagree": 0, "too_close_to_tell": 3}, "mean_difference": -12.9, "mean_absolute_difference_as_percent_of_the_mean_size": 44.2, "mean_absolute_difference_in_changes_between_members_as_percent_of_their_mean_size": 14.4}, "ωB97M(2) against ωB97M-V": {"on_each_member's_sign": {"agree": 5, "disagree": 0}, "on_each_pair's_order": {"agree": 8, "disagree": 0, "too_close_to_tell": 2}, "mean_difference": 3.14, "mean_absolute_difference_as_percent_of_the_mean_size": 10.8, "mean_absolute_difference_in_changes_between_members_as_percent_of_their_mean_size": 2.9}, "CCSD(T) against ωB97M-V": {"on_each_member's_sign": {"agree": 5, "disagree": 0}, "on_each_pair's_order": {"agree": 8, "disagree": 0, "too_close_to_tell": 2}, "mean_difference": 4.46, "mean_absolute_difference_as_percent_of_the_mean_size": 15.3, "mean_absolute_difference_in_changes_between_members_as_percent_of_their_mean_size": 2.2}}}]}